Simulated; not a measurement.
{"formula": "KCu2VSe4", "space_group": "Ama2", "property": "band gap under pressure", "method": {"name": "r²SCAN, from cells of slightly less and more volume with the shape and atoms relaxed, at 0 K", "program": "dft", "known_error": "In our tests of r²SCAN on nine mostly stiff crystals without moments, the gap's dE/d ln V was on average 1.0 eV from the measured one and its dE/dP 7 meV per GPa, though a soft crystal's error per GPa can be many times that."}, "notes": ["The remaining notes are on the crystal's structure and ground state.", "r²SCAN puts Cu's and Ag's filled d levels too high, so such a compound's gap is typically 0.6 to 1.1 eV too narrow, and can close."], "caution": "Some of these results are doubtful; see the notes after them.", "structure": {"cell": {"a": 7.625, "b": 18.706, "c": 5.566}, "sites": [["K", "4b", 0.25, 0.1846, 0], ["Cu", "4a", 0, 0, 0.2528], ["Cu", "4b", 0.25, 0.3921, 0.2358], ["V", "4b", 0.25, 0.3921, 0.7364], ["Se", "4b", 0.25, 0.2918, 0.5017], ["Se", "4b", 0.25, 0.4951, 0.4926], ["Se", "8c", -0.0007, 0.1092, 0.4746]], "relaxed_in": "r²SCAN", "starting_structure": "a measured one from the Crystallography Open Database"}, "values": {"gap_slope_with_pressure_meV_per_GPa": -20.6, "gap_slope_with_log_volume_eV": 0.47, "least_direct_gap_slope_with_log_volume_eV": 0.3, "hydrostatic_bulk_modulus_GPa": 22.9}, "ground_state": {"method": "r²SCAN", "program": "dft", "energy_above_hull_meV_per_atom": 0, "band_gap_eV": 1.0, "magnetic_order": "none"}, "notes_on_the_results": {"notes": ["With 2% less and more volume (steps of 0.02 in ln V), and the shape and atoms relaxed, the pressure changes by +0.49 and −0.42 GPa, which is a bulk modulus of 22.9 GPa. Each 1% of volume changes a by 0.38%, b by 0.46% and c by 0.16%.", "The r²SCAN gap changes by −10 meV when squeezed and by +9 meV when stretched, so dE/d ln V is 0.47 eV and dE/dP is −20.6 meV per GPa.", "The least direct gap changes by −6 meV when squeezed and by +6 meV when stretched, so its dE/d ln V is 0.30 eV and its dE/dP is −13.2 meV per GPa.", "A slope of under 1 eV in the volume is within the method's error, so even its sign is unsure."]}, "run_times": {"this_property": ["r²SCAN relaxation in a fixed cell, 6 runs (16 atoms, 120 k-points): from 24 s (2 steps) to 47 s (5 steps) on 16 vCPUs (AMD EPYC), summing to 3.4 min.", "r²SCAN single point with band energies, 3 runs (16 atoms, 24 k-points): from 26 s to 29 s (both of those: bands at 17 k-points) on 4 vCPUs (AMD EPYC), summing to 83 s.", "Together these used 60 vCPU-minutes."]}}